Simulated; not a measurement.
{"formula": "Zr4GeC3", "space_group": "P6_3/mmc", "property": "Bader charges", "method": {"name": "r²SCAN, with Bader's analysis of the density", "program": "our DFT code", "known_error": "In our tests on over 100 crystals, our DFT code's and VASP's mean charges of an element differed by 0.01 e in the median, and by about 0.3 e at most, in perchlorates, where our DFT code's match a calculation with all the electrons."}, "notes": ["Sites are numbered by element in the order of the structure's list, and are given only where an element's atoms differ by 0.05 e or more.", "A Bader charge is not an oxidation state: in a salt it's usually smaller, and in an alloy it also counts how the atoms share the space.", "Our own script averages the atoms' charges, and gives any maximum of the density on a bond between two like atoms of a non-metal or metalloid to those atoms.", "Electrons between the atoms, as in an electride, count as an atom's unless the density has a maximum there."], "values": {"mean_charges_e": {"Zr": 1.85, "Ge": -1.17, "C": -2.08}, "charges_of_unlike_sites_e": {"Zr1": 1.75, "Zr2": 1.95}, "mean_basin_volumes_Å3": {"Zr": 12.5, "Ge": 24.6, "C": 14.8}}, "structure": {"cell": {"a": 3.355, "c": 24.365}, "sites": [["Zr", "4e", 0, 0, 0.162], ["Zr", "4f", "1/3", "2/3", 0.0539], ["Ge", "2c", "1/3", "2/3", 0.25], ["C", "2a", 0, 0, 0], ["C", "4f", "1/3", "2/3", 0.6137]], "relaxed_in": "r²SCAN", "starting_structure": "a calculated one from the Open Quantum Materials Database"}, "ground_state": {"method": "r²SCAN", "program": "our DFT code", "energy_above_hull_meV_per_atom": 0, "magnetic_order": "none"}, "run_times": {"this_property": ["Our DFT code, r²SCAN single point with Bader charges (16 atoms, 450 k-points): 29 s on 4 vCPUs (AMD EPYC)."]}}